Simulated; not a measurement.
{"formula": "LiCeCl5", "space_group": "C2/c", "property": "spin–orbit splittings at the band edges", "method": {"name": "r²SCAN with spin–orbit coupling", "program": "dft", "known_error": "In our tests on 11 semiconductors with no atom heavier than tellurium, r²SCAN's split-off energies were typically 5% under the measured ones (in Carrier and Wei, arXiv:cond-mat/0403409), while its gaps are usually too narrow, and its spin splittings have had only one test against measurement (Sakano et al., arXiv:1205.3005)."}, "notes": ["The bands, and so the gap, were made self-consistent with spin–orbit coupling, with no atom moved.", "The crystal has an inversion, which with time reversal keeps every level twofold, so no band's spins are split.", "Coordinates of k are in the reciprocal axes of the conventional cell.", "The remaining notes are on the crystal's structure and ground state.", "The gap of a halide in r²SCAN+rVV10 is typically 25 to 35% too narrow, by our tests."], "values": {"r²SCAN_gap_without_the_coupling_eV": 1.69, "r²SCAN_gap_with_the_coupling_eV": 1.58, "valence_top_at": "zone-boundary point k = (0.5, 0.5, −0.5)", "conduction_bottom_at": "zone-boundary point k = (0.5, 0.5, −0.5)", "valence_spin_splitting_meV": 0, "valence_spin_splitting_coefficient_α_eV_Å": 0, "conduction_spin_splitting_meV": 0, "conduction_spin_splitting_coefficient_α_eV_Å": 0}, "structure": {"cell": {"a": 10.239, "b": 8.859, "c": 10.141, "beta": 117.9}, "sites": [["Li", "4e", 0, 0.1506, 0.25], ["Ce", "4c", 0.25, 0.25, 0], ["Cl", "4e", 0, 0.6747, 0.25], ["Cl", "8f", 0.1203, 0.3163, 0.1585], ["Cl", "8f", 0.1665, 0.0295, 0.4737]], "relaxed_in": "r²SCAN+rVV10", "starting_structure": "a calculated one from the Alexandria database"}, "ground_state": {"method": "r²SCAN+rVV10", "program": "dft", "energy_above_hull_meV_per_atom": 73, "magnetic_order": "none"}, "notes_on_the_results": {"notes": ["Without the coupling, neither edge is a threefold level that lies clear of the other bands, so no split-off energy is given."]}, "run_times": {"this_property": ["r²SCAN single point (14 atoms, 30 k-points): 12 s on 4 vCPUs (AMD EPYC).", "r²SCAN single point (14 atoms, 120 k-points): 10 s on 16 vCPUs (AMD EPYC).", "r²SCAN single point with band energies, 3 runs (14 atoms, 30 k-points): from 8 s (bands at 43 k-points) to 10 s (bands at 32 k-points) on 16 vCPUs (AMD EPYC), summing to 26 s.", "r²SCAN+SOC single point with band energies (14 atoms, 30 k-points, with a search for the band edges over many further k-points): 17 s on 16 vCPUs (AMD EPYC).", "Together these used 15 vCPU-minutes."]}}